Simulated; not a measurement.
{"formula": "SrAcScO4", "space_group": "I4mm", "property": "orbital make-up of the electronic states", "method": {"name": "r²SCAN, with Löwdin's projections of the states", "program": "our DFT code", "known_error": "In our tests on 61 crystals, our DFT code and VASP agreed within 0.05 eV on a centre and 1 point on a share nine times in ten, but another choice of orbitals often changes a share by 10 to 60% of itself, and typically moves a centre by 0.1 eV, or by 0.3 for an early metal's d and 0.7 for a metal's p."}, "notes": ["Our DFT code projects the states on free atoms' orbitals, made orthogonal by Löwdin's method, and our own script averages over energy, so counts and shares are approximate.", "A shell's centre is the mean energy of the middle 80% of its filled states, over all its element's atoms, and its marks are the means around their 10% and 90% points. Its count includes its share of the bonds, so a formally empty shell has one too.", "What a shell has below the lowest energy that is counted, as in the 2s bands of N, O and F, is left out, so its count can be short.", "Energies are from the valence-band top, and states are counted down to −12 eV. A shell may have gaps between its marks, so its centre is a mean and needn't be a level. Weight in a distant band can pull a mark far out, and the centre too.", "The shares of the highest filled and the lowest empty state are means over any states that are degenerate with them. Those within 0.3 eV can differ, since a flatter band nearby can outweigh that state.", "The rest of the states lies in shells that aren't named, such as most elements' outer s, or in no orbital, as between the atoms. Most metals' empty p shells aren't projected on, so their neighbours' counts and shares take in part of that weight.", "The empty d shell of Sr is projected on for the shares, and not for the counts.", "The d shells of Sr, Sc and Ac are wide enough to take in part of the neighbours' states, so their weight in the filled states can be too high.", "The f shell of Ac is empty in the free atom, so its count is mixed in from other states, and its weight in the filled states depends much on the projection.", "r²SCAN puts the empty f levels of Ac too low, so their share of the lowest empty states can be too high.", "The values leave out spin–orbit coupling.", "The remaining notes are on the crystal's structure and ground state.", "The gap in r²SCAN is typically 20 to 30% too narrow, by our tests."], "structure": {"cell": {"a": 4.051, "c": 12.913}, "sites": [["Sr", "2a", 0, 0, 0], ["Sc", "2a", 0, 0, 0.3649], ["Ac", "2a", 0, 0, 0.7153], ["O", "2a", 0, 0, 0.1873], ["O", "2a", 0, 0, 0.5267], ["O", "4b", 0, 0.5, 0.3518]], "relaxed_in": "r²SCAN", "starting_structure": "a calculated one from the Alexandria database"}, "values": {"filled_shells": {"Sc 3d": {"electrons_per_atom": 1.2, "centre_eV": -2.22, "lower_mark_eV": -3.1, "upper_mark_eV": -1.1}, "Ac 6d": {"electrons_per_atom": 1.1, "centre_eV": -1.86, "lower_mark_eV": -3.0, "upper_mark_eV": -0.8}, "Ac 5f": {"electrons_per_atom": 0.4, "centre_eV": -1.36, "lower_mark_eV": -2.8, "upper_mark_eV": -0.4}, "O 2p": {"electrons_per_atom": 5.0, "centre_eV": -1.42, "lower_mark_eV": -2.8, "upper_mark_eV": -0.3}}, "shares_within_0.3_eV_of_the_valence_band_top_percent": {"O 2p": 92, "Sr 4d": 1, "Ac 5f": 1, "Ac 6d": 1, "Sc 3d": 1, "the rest": 4}, "shares_within_0.3_eV_of_the_conduction_band_bottom_percent": {"Ac 6d": 54, "Sr 4d": 30, "Ac 5f": 10, "O 2p": 3, "the rest": 3}, "shares_of_the_highest_filled_state_percent": {"O 2p": 92, "Ac 6d": 2, "Sr 4d": 1, "the rest": 4}, "shares_of_the_lowest_empty_state_percent": {"Ac 6d": 54, "Sr 4d": 32, "Ac 5f": 9, "O 2p": 1, "the rest": 4}}, "ground_state": {"method": "r²SCAN", "program": "our DFT code", "energy_above_hull_meV_per_atom": 32, "magnetic_order": "none"}, "run_times": {"this_property": ["Our DFT code, r²SCAN single point with density of states, 2 runs (7 atoms, 7×7×7 k-mesh, 14×14×14 k-mesh for the density of states): 19 to 26 s each on 16 vCPUs (Intel Xeon).", "Of these, the runs added for the analysis of the shells (methods run: r²SCAN) used 6.9 vCPU-minutes.", "Of these, the runs added for the analysis of the band edges (methods run: r²SCAN) used 5.1 vCPU-minutes.", "A calculation may also rest on runs that weren't added for it."]}}